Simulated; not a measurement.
{"material": "an amorphous solid of 62.5% Si₃N₄, 37.5% AlN by moles", "nominal_atomic_percent": {"Al": 7.32, "N": 56.1, "Si": 36.59}, "how_its_cells_were_made": "The learned potential PET-MAD-S 1.6 cooled 6 melts of about 98 atoms (starting temperature 3700 to 4100 K) at 80 to 91 K/ps, with its pressure corrected to DFT's, to 45% of their starting temperature, and then to 300 K in a few ps. VASP, in r²SCAN+rVV10 without spin, then relaxed each glass's atoms and volume at 0 K. Springs kept the hot anions from pairing. So fast a quench leaves more disorder than a real glass has, and the composition may really crystallise or unmix.", "cells": 6, "density": {"method": "The volume that VASP's r²SCAN+rVV10 gave after the learned potential's quench.", "known_error": "It was 4% from the measured density (root mean square) in 45 oxide glasses and dense films.", "g_per_cm3": 3.06}, "thermal_conductivity": {"method": "Calculated by the harmonic theory of Allen and Feldman, in r²SCAN+rVV10 without spin, by our plane-wave PAW DFT code. That relaxed each cell's atoms again at its volume, to 0.003 eV/Å, and found its force constants by perturbation theory, at 500 eV and Γ. They were interpolated to 4×4×4 wavevectors, with the long-ranged forces of the Born charges. A mode's diffusivity sums its couplings to the others by the heat flux, and we gave that sum's delta function a Gaussian's standard deviation of 1.8 to 1.9 meV, which is four spacings of the lower half of the modes. The modes have Bose–Einstein statistics, and the structure is frozen at every temperature. Anharmonicity, the long free paths of sound waves, any electrons' heat and a film's interfaces are left out.", "known_error": "It usually reads low, and it failed its check on films. For about 55 bulk oxide glasses at room temperature, it gave a median 0.8 of the measured value, and 0.65 to 1.1 for eight in ten. About a quarter of those were measured as diffusivities, which we multiplied by our own heat capacities. For 19 oxide and nitride films the median was 0.8 too, but that range was 0.5 to 1.6, and it predicted the changes between one laboratory's films no better than assuming none. In–Zn and In–Ga–Zn oxides read 0.45 to 0.75, and no oxide of Hf or Zr could be checked. Other temperatures are nearly unchecked, and the cold values can be much lower still, as Si₃N₄'s was at 100 K.", "numerical_tests": "In tests on three to fourteen oxide cells each, other k-points, a higher cutoff or HSE06 moved the value at 300 K by under 2%. Twice the atoms moved Al₂O₃'s by 2%, and SiO₂'s by −1 ± 8%. VASP's force constants, with our own sum, agreed within 3% in two cells.", "cautions": ["Some of these results are doubtful; see the notes after them."], "at_300_k_w_per_m_k": 1.49, "its_standard_error_over_the_cells": 0.02, "by_cell_at_300_k_w_per_m_k": {"1": 1.52, "2": 1.47, "3": 1.57, "4": 1.47, "5": 1.49, "6": 1.46}, "thermal_diffusivity_at_300_k_mm2_per_s": 0.708, "by_temperature_w_per_m_k": {"100 K": 0.521, "150 K": 0.868, "200 K": 1.14, "250 K": 1.34, "300 K": 1.49, "400 K": 1.7, "500 K": 1.82, "600 K": 1.9}, "notes_on_the_results": {"cautions": ["In cell 5, the Bragg reflections are near or over our limit for a glass, so there may be some crystalline order.", "In cell 3, halving or doubling the Gaussian changes the value at 300 K by 11%.", "In every cell, halving or doubling the Gaussian changes the value at 100 K by 17 to 27%."]}}, "minimum_thermal_conductivity": {"method": "Cahill and Pohl's formula, for comparison, with the speeds of sound from Voigt's averages of VASP's r²SCAN+rVV10 elastic constants. For those a learned potential proposed how the ions follow a strain.", "known_error": "For about 75 oxides and nitrides, the value at 300 K was a median 1.0 times the measured one, and 0.7 to 1.6 for eight in ten. Such cells' Young's moduli average about a fifth under the measured ones, so the speeds are probably a tenth low.", "longitudinal_and_transverse_speeds_km_per_s": [10.0, 5.88], "at_300_k_w_per_m_k": 1.6, "at_high_temperature_w_per_m_k": 2.5}, "thermodynamics": {"method": "Our harmonic sums over the same r²SCAN+rVV10 modes of our DFT code, at constant volume.", "known_error": "They weren't checked against measurements. They leave out anharmonicity, expansion, the glass transition and the configurational entropy.", "heat_capacity_j_per_g_k": {"100 K": 0.156, "150 K": 0.308, "200 K": 0.453, "250 K": 0.581, "300 K": 0.69, "400 K": 0.852, "500 K": 0.959, "600 K": 1.03}, "vibrational_entropy_at_300_k_j_per_k_and_mole_of_atoms": 10.0, "zero_point_energy_mev_per_atom": 110.0}, "vibrations": {"method": "Our sums over the same harmonic r²SCAN+rVV10 modes and Allen–Feldman diffusivities of our DFT code, with the cells pooled. A participation ratio is 1 where all atoms share a mode's energy equally.", "known_error": "They weren't checked against measurements. In four cells of various glasses, VASP's wavenumbers agreed within about 5 cm⁻¹ (root mean square). So small a cell describes the lowest band poorly, and overstates a localised mode's participation ratio.", "columns": ["per cent of the modes", "their mean diffusivity in mm²/s", "per cent of the conductivity at 300 K", "their mean participation ratio at Γ", "per cent of the infrared intensity at Γ, by the Born charges of every cell"], "by_wavenumber_per_cm": {"0 to 100": [0.7, 3.525, 6.4, 0.09, 0.0], "100 to 200": [6.1, 1.226, 18.0, 0.45, 0.7], "200 to 300": [11.8, 0.859, 22.9, 0.49, 1.3], "300 to 400": [13.8, 0.778, 21.7, 0.49, 2.9], "400 to 500": [12.0, 0.649, 13.7, 0.49, 6.2], "500 to 600": [9.5, 0.546, 7.6, 0.44, 7.3], "600 to 700": [9.4, 0.396, 4.5, 0.39, 7.8], "700 to 800": [8.4, 0.203, 1.6, 0.26, 18.0], "800 to 900": [9.6, 0.205, 1.5, 0.24, 26.2], "900 to 1000": [9.2, 0.234, 1.2, 0.24, 18.0], "1000 to 1100": [6.3, 0.264, 0.7, 0.17, 8.1], "1100 to 1200": [2.8, 0.21, 0.2, 0.07, 3.0], "1200 to 1300": [0.3, 0.01, 0.0, 0.02, 0.2], "1300 to 1400": [0.1, 0.015, 0.0, 0.02, 0.1]}}, "dielectric_response": {"method": "Perturbation theory in r²SCAN+rVV10 by our DFT code, on a shifted 2×2×2 mesh, with the ions' part from the harmonic modes at Γ. One soft mode can dominate that part in a cell, so these are medians over every cell.", "known_error": "These weren't themselves checked against measurements. In 356 oxide cells both constants were a median 2% above those of a method in VASP, whose static constant erred by about 25% against measured oxides. That one was 1.6 to 1.8 times too high for five of nine films with much La or Zr, and only 0.4 to 0.6 of the four highest measured constants, those of Nb₂O₅, SrTa₂O₆, LaLuO₃ and a bismuth borate.", "electronic_dielectric_constant": 4.19, "static_dielectric_constant": 9.13, "mean_born_charges_e": {"Al": 2.78, "N": -2.5, "Si": 3.27}}, "run_times": ["r²SCAN+rVV10 relaxation, perturbation theory with a field and Allen–Feldman sums in our DFT code, 6 runs (98 to 100 atoms): 260 to 541 s each on 16 vCPUs (AMD EPYC, Intel Xeon)."]}